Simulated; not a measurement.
{"material": "GaN with Mg on 8.33% of the cation sites and Ti on 8.33% of the cation sites, as a (0001) film at -2% biaxial strain", "series": ["GaN with 4 Mg on cation sites and 4 Ti on cation sites, in a cell of 48 formula units, as a film: the strain changes", "GaN with 4 X on cation sites and 4 Ti on cation sites, in a cell of 48 formula units, as a film at -2% strain: the element X changes", "GaN with 4 Mg on cation sites and 4 X on cation sites, in a cell of 48 formula units, as a film at -2% strain: the element X changes", "GaN with n Mg on cation sites and n Ti on cation sites, in a cell of 48 formula units, as a film at -2% strain: the number n changes"], "method": "Plane-wave PAW DFT in our DFT code, with static nuclei, in a neutral periodic cell of 48 formula units, Ga40Mg4Ti4N48. Structures were searched with the learned potential PET-MAD, which also proposed the steps, and relaxed on r²SCAN+rVV10's forces at the k-point (¼, ¼, ¼). Values in r²SCAN, PBEsol and LDA are each relaxed again in that functional, on its own lattice, and HSE06's are single points on the r²SCAN+rVV10 structures. Energies, gaps and charges are taken on four k-points that include Γ, after a search for lower electronic states, which also tries spin in the main method, and in the others if the gap is narrow. A gap is between the last filled and the first empty level there, a defect's included. The smooth cutoff is centred at 570 eV, or 510 eV in HSE06. The film is a bulk cell with no surfaces, whose plane is held at this strain from the same composition's stress-free wurtzite phase (positive is tensile). Its height is free. The cations are in one fixed quasi-random arrangement. Coordinations are Hoppe's effective ones, with their weighted bond lengths. The layered structure is the wurtzite's own cell, relaxed with each column's mean buckling held at zero, so it needn't be a minimum. Two cells' levels are lined up by the mean electrostatic potential at their N atoms. There is no vibrational, surface or interface energy.", "known_errors": ["The checks against measurements give mean differences, for r²SCAN+rVV10 unless another method is named. Our marks were set beforehand. A value's is in brackets, and changes between compositions or stresses have to be within 50% of their size, with 80% going the right way.", "The lattice constant a, against AlScN and GaScN films: 0.8% off on 13 values (mark 1%); the changes are 31% off; 9 of 9 go the right way. This met our marks.", "The ratio c/a, against AlScN, AlBN, GaScN and ZnMgO films: 0.9% off on 20 values (mark 1.5%); the changes are 33% off; 12 of 12 go the right way. This met our marks.", "The HSE06 gap, against AlScN, AlBN, AlYN and ZnMgO films: 12% off on 13 values (mark 10%); the changes are 39% off; 7 of 8 go the right way. This missed our marks.", "The dopant's share past which rock salt is lower than wurtzite, against where it first appears in films: 33% off on 4 values (mark 25%). This missed our marks. It's 49% against 35 to 40% in AlScN, 37% against 58% in ZnMgO, and 19% against 30% in AlCrN.", "Other dopants weren't checked, nor the effects of vacancies or strain.", "VASP's r²SCAN+rVV10 differs by 1% on 7 energies (of 339 meV per formula unit on average).", "In undoped crystals, on 33 energies (of 350 meV per formula unit on average), the differences from the RPA are 3% for r²SCAN+rVV10, 5% for r²SCAN, 9% for PBEsol, 6% for LDA and 4% for HSE06.", "A doped cell's stress-free phases are searched twice, the second time harder. So a lower form may remain.", "Another quasi-random arrangement of the dopants changed 36 energies between phases by 5% on average, and 27 meV per formula unit at most."], "energy_over_the_wurtzite_phase_meV_per_formula_unit": {"layered hexagonal (held flat)": {"r²SCAN+rVV10": 574.0, "r²SCAN": 562.8, "PBEsol": 545.4, "LDA": 572.7, "HSE06": 571.7, "methods_agree_on_the_sign": "yes"}}, "lowest_of_these": {"r²SCAN+rVV10": "wurtzite", "r²SCAN": "wurtzite", "PBEsol": "wurtzite", "LDA": "wurtzite", "HSE06": "wurtzite"}, "changes": {"from": "GaN with Mg on 8.33% of the cation sites and Ti on 8.33% of the cation sites, as a (0001) film at 0% biaxial strain", "the layered hexagonal (held flat) phase's energy over the wurtzite phase's, in meV per formula unit": {"r²SCAN+rVV10": 118.1, "r²SCAN": 108.5, "PBEsol": 113.4, "LDA": 122.0, "HSE06": 110.6, "methods_agree_on_the_sign": "yes"}, "the wurtzite phase's gap, in eV": {"r²SCAN+rVV10": -0.12, "r²SCAN": -0.11, "PBEsol": -0.12, "LDA": -0.12, "HSE06": -0.12, "methods_agree_on_the_sign": "yes"}, "the wurtzite phase's last filled and first empty levels, in eV": {"HSE06": [0.07, -0.05]}}, "phases": {"wurtzite": {"search": "PET-MAD relaxed 17 starts, of which 17 kept this phase, and r²SCAN+rVV10 refined 1.", "r²SCAN+rVV10": {"a_A": 3.14, "c_A": 5.237, "c_over_a": 1.668, "mean_u": 0.373, "least_and_most_buckling_of_a_column_A": [0.62, 0.71], "volume_per_cation_site_A3": 22.36, "by_element": {"Ga": {"coordination": 4.0, "bond_A": 1.927, "bader_charge_e": 1.67}, "Mg": {"coordination": 4.0, "bond_A": 2.02, "bader_charge_e": 1.69}, "Ti": {"coordination": 4.0, "bond_A": 1.913, "bader_charge_e": 2.04}, "N": {"coordination": 3.9, "bond_A": 1.932, "bader_charge_e": -1.7}}, "mean_stress_in_the_plane_GPa": -8.7}, "r²SCAN": {"a_A": 3.146, "c_A": 5.246}, "PBEsol": {"a_A": 3.145, "c_A": 5.247}, "LDA": {"a_A": 3.115, "c_A": 5.201}, "gap_eV": {"r²SCAN+rVV10": 1.97, "r²SCAN": 1.99, "PBEsol": 1.68, "LDA": 1.64, "HSE06": 2.86}}, "layered hexagonal (held flat)": {"r²SCAN+rVV10": {"a_A": 3.14, "c_A": 5.134, "c_over_a": 1.635, "mean_u": 0.5, "least_and_most_buckling_of_a_column_A": [0.0, 0.0], "volume_per_cation_site_A3": 21.92, "by_element": {"Ga": {"coordination": 3.1, "bond_A": 1.822, "bader_charge_e": 1.69}, "Mg": {"coordination": 3.4, "bond_A": 1.932, "bader_charge_e": 1.7}, "Ti": {"coordination": 3.5, "bond_A": 1.861, "bader_charge_e": 2.05}, "N": {"coordination": 3.1, "bond_A": 1.834, "bader_charge_e": -1.72}}, "mean_stress_in_the_plane_GPa": -30.5}, "r²SCAN": {"a_A": 3.146, "c_A": 5.213}, "PBEsol": {"a_A": 3.145, "c_A": 5.157}, "LDA": {"a_A": 3.115, "c_A": 5.091}, "gap_eV": {"r²SCAN+rVV10": 2.26, "r²SCAN": 2.27, "PBEsol": 1.92, "LDA": 1.99, "HSE06": 3.18}, "last_filled_and_first_empty_levels'_shifts_from_the_wurtzite_phase_eV": {"HSE06": [0.17, 0.49]}}}, "r²SCAN+rVV10_structure_of_the_wurtzite_phase": {"cell_A": [[9.42, 0.0, 0.0], [0.0, 10.877, 0.0], [0.0, 0.0, 10.473]], "fractional_positions": {"Ga": "0.9986 0.9992 0.9985; 0.1674 0.2482 0.9982; 0.0022 0.1646 0.2512; 0.1648 0.4118 0.2514; 0.0015 0.9991 0.5018; 0.1681 0.2461 0.5026; 0.9995 0.1662 0.7504; 0.1667 0.4145 0.7485; 0.0018 0.5000 0.9957; 0.1663 0.7515 0.9962; 0.9996 0.6674 0.2540; 0.1657 0.9202 0.2521; 0.9992 0.5006 0.5051; 0.1617 0.7551 0.5039; 0.0008 0.6679 0.7493; 0.1667 0.9175 0.7509; 0.3346 0.9989 0.9974; 0.5012 0.2504 0.9984; 0.3334 0.1664 0.2506; 0.4990 0.4115 0.2517; 0.4988 0.2454 0.5035; 0.3353 0.1634 0.7505; 0.3330 0.4992 0.9994; 0.4985 0.7513 0.9920; 0.5019 0.9237 0.2535; 0.5032 0.7554 0.5031; 0.4988 0.9168 0.7500; 0.8318 0.2490 0.9952; 0.6649 0.1640 0.2525; 0.6663 0.9993 0.5024; 0.8336 0.2463 0.5030; 0.6649 0.1668 0.7502; 0.8325 0.4168 0.7501; 0.6647 0.4995 0.9930; 0.8348 0.7521 0.9949; 0.8327 0.9213 0.2535; 0.6690 0.4997 0.5046; 0.8356 0.7525 0.5032; 0.6676 0.6678 0.7476; 0.8346 0.9172 0.7506", "Mg": "0.3330 0.0008 0.5013; 0.4994 0.4150 0.7492; 0.3328 0.6676 0.7501; 0.6670 0.0006 0.9976", "Ti": "0.3317 0.6686 0.2457; 0.3320 0.4991 0.4973; 0.8346 0.4149 0.2491; 0.6683 0.6688 0.2489", "N": "0.9990 0.0003 0.1857; 0.1657 0.2496 0.1850; 0.0000 0.1668 0.4362; 0.1635 0.4165 0.4366; 0.9998 0.0018 0.6865; 0.1662 0.2484 0.6877; 0.9997 0.1671 0.9371; 0.1672 0.4157 0.9365; 0.9992 0.4995 0.1868; 0.1648 0.7493 0.1876; 0.9987 0.6643 0.4372; 0.1598 0.9140 0.4326; 0.0001 0.4993 0.6885; 0.1596 0.7537 0.6849; 0.0006 0.6653 0.9375; 0.1654 0.9172 0.9390; 0.3331 0.9994 0.1859; 0.5012 0.2493 0.1868; 0.3327 0.1747 0.4319; 0.5031 0.4174 0.4372; 0.3317 0.9986 0.6938; 0.4994 0.2428 0.6841; 0.3336 0.1671 0.9384; 0.4978 0.4182 0.9454; 0.3315 0.4999 0.1931; 0.5013 0.7499 0.1878; 0.3327 0.6687 0.4305; 0.5065 0.9142 0.4342; 0.3248 0.4964 0.6708; 0.5070 0.7518 0.6831; 0.3315 0.6646 0.9474; 0.4946 0.9131 0.9346; 0.6683 0.0008 0.1919; 0.8339 0.2519 0.1871; 0.6678 0.1673 0.4373; 0.8349 0.4152 0.4326; 0.6686 0.9999 0.6875; 0.8341 0.2510 0.6866; 0.6666 0.1743 0.9335; 0.8344 0.4181 0.9382; 0.6678 0.5009 0.1885; 0.8334 0.7501 0.1871; 0.6694 0.6653 0.4310; 0.8343 0.9167 0.4384; 0.6737 0.5033 0.6845; 0.8346 0.7502 0.6864; 0.6676 0.6666 0.9375; 0.8401 0.9134 0.9335"}}, "run_times": ["one phase's search with PET-MAD, and its r²SCAN+rVV10 relaxations in our DFT code, 2 runs (96 atoms): 119 to 224 s each on 8 vCPUs (AMD EPYC).", "one phase's r²SCAN+rVV10 relaxations in our DFT code as a clamped film, with starts and steps from PET-MAD (96 atoms): 142 s on 8 vCPUs (AMD EPYC).", "one route's r²SCAN+rVV10 relaxations and elastic bands in our DFT code, with starts and steps from PET-MAD (96 atoms): 831 s on 8 vCPUs (AMD EPYC 9755).", "r²SCAN+rVV10 single points in our DFT code, with a search for lower electronic states and Bader charges (96 atoms): 690 s on 8 vCPUs (AMD EPYC 9755).", "the phases, bands and saddle relaxed again in r²SCAN, in our DFT code, with steps from PET-MAD (96 atoms): 1,020 s on 8 vCPUs (AMD EPYC 9755).", "r²SCAN single points in our DFT code, with a search for lower electronic states (96 atoms): 317 s on 8 vCPUs (AMD EPYC 9755).", "the phases, bands and saddle relaxed again in PBEsol, in our DFT code, with steps from PET-MAD (96 atoms): 409 s on 8 vCPUs (AMD EPYC 9755).", "PBEsol single points in our DFT code, with a search for lower electronic states (96 atoms): 93 s on 8 vCPUs (AMD EPYC 9755).", "the phases, bands and saddle relaxed again in LDA, in our DFT code, with steps from PET-MAD (96 atoms): 779 s on 8 vCPUs (AMD EPYC 9755).", "LDA single points in our DFT code, with a search for lower electronic states (96 atoms): 86 s on 8 vCPUs (AMD EPYC 9755).", "HSE06 single points in our DFT code, with a search for lower electronic states (96 atoms): 32 s on one H100."]}